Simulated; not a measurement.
{"formula": "Rb2CaTa2O7", "space_group": "I4/mmm", "property": "effective masses", "method": {"name": "r²SCAN without spin–orbit coupling or phonons, as the bare bands' conductivity masses, averaged over each edge's carriers at 300 K", "program": "The DFT code and BoltzTraP2 26.3.1", "known_error": "We have no test on bands as narrow as its holes', whose masses depend strongly on the functional, and whose real carriers often hop as small polarons, while in our tests the electrons' masses of 12 semiconductors were 8% off HSE06's."}, "notes": ["A carrier's mass is the harmonic mean over directions.", "The distance to the next band is the least at one k-point, among the states within 0.1 eV of the edge.", "Values are capped at 50 mₑ. A heavier mass is only rough, and the interpolation's noise can make it far too light.", "Coordinates of k are in the reciprocal axes of the conventional cell.", "The remaining notes are on the crystal's structure and ground state.", "The gap in r²SCAN is typically 20 to 30% too narrow, by our tests."], "values": {"electron_mass_mₑ": 0.48, "electron_masses_by_direction_mₑ": {"in the ab plane": 0.32, "along c": "over 50"}, "electron_density_of_states_mass_mₑ": 1.1, "effective_density_of_conduction_states_at_300_K_per_cm3": 3e+19, "conduction_bottom_at": "Γ", "distance_to_the_next_conduction_band_eV": 0.13, "hole_mass_mₑ": 3.5, "hole_masses_by_direction_mₑ": {"in the ab plane": 2.3, "along c": "over 50"}, "hole_density_of_states_mass_mₑ": 9.3, "effective_density_of_valence_states_at_300_K_per_cm3": 7.1e+20, "valence_top_at": "zone-boundary point k = (0.5, 0.5, 0)", "distance_to_the_next_valence_band_eV": 0.0}, "structure": {"cell": {"a": 3.978, "c": 22.475}, "sites": [["Rb", "4e", 0, 0, 0.193], ["Ca", "2a", 0, 0, 0], ["Ta", "4e", 0, 0, 0.4088], ["O", "2b", 0, 0, 0.5], ["O", "4e", 0, 0, 0.326], ["O", "8g", 0, 0.5, 0.0817]], "relaxed_in": "r²SCAN", "starting_structure": "a calculated one, made by putting other elements into a structure from the Materials Project or the Crystallography Open Database and relaxing it with the learned potential PET-OMat"}, "ground_state": {"method": "r²SCAN", "program": "dft", "energy_above_hull_meV_per_atom": 0, "magnetic_order": "none"}, "notes_on_the_results": {"notes": ["Electrons, whose edge lies at Γ: 0.32 mₑ in the ab plane and 23000 along c, with a harmonic mean of 0.48. Their density-of-states mass, with all bands and valleys, is 1.12 mₑ. At the edge's own wavevector, the next band lies 0.14 eV higher. Among the states within 0.1 eV of the edge, that vertical distance falls to about 0.13 eV.", "Holes, whose edge lies at the zone-boundary point k = (0.5, 0.5, 0): 2.32 mₑ in the ab plane and over 2100 along c, with a harmonic mean of 3.47. Their density-of-states mass, with all bands and valleys, is 9.31 mₑ. Two bands meet at the edge, to within 5 meV."]}, "run_times": {"this_property": ["r²SCAN single point with band energies, 2 runs (12 atoms, 49 k-points): 5 s (bands at 1 k-point) and 11 s (bands at 40 k-points) on 4 vCPUs (Intel Xeon).", "r²SCAN single point with band energies, 5 runs (12 atoms, 49 k-points): from 8 s to 15 s (both of those: bands at 320 k-points) on 16 vCPUs (AMD EPYC), summing to 57 s.", "BoltzTraP2, band interpolation and Boltzmann transport (12 atoms, 6 bands, 562 irreducible k-points): 22 s on 4 vCPUs (AMD EPYC).", "Together these used 18 vCPU-minutes."]}}